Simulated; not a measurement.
{"formula": "Sc2ZrZnN", "space_group": "P4/mmm", "property": "Bader charges", "method": {"name": "r²SCAN, with Bader's analysis of the density", "program": "our DFT code", "known_error": "In our tests on over 100 crystals, our DFT code's and VASP's mean charges of an element differed by 0.01 e in the median, and by about 0.3 e at most, in perchlorates, where our DFT code's match a calculation with all the electrons."}, "notes": ["A Bader charge is not an oxidation state: in a salt it's usually smaller, and in an alloy it also counts how the atoms share the space.", "Our own script averages the atoms' charges, and gives any maximum of the density on a bond between two like atoms of a non-metal or metalloid to those atoms.", "Electrons between the atoms, as in an electride, count as an atom's unless the density has a maximum there."], "structure": {"cell": {"a": 4.364, "c": 4.453}, "sites": [["Sc", "2e", 0, 0.5, 0.5], ["Zr", "1a", 0, 0, 0], ["Zn", "1c", 0.5, 0.5, 0], ["N", "1b", 0, 0, 0.5]], "relaxed_in": "r²SCAN", "starting_structure": "a calculated one from the Alexandria database"}, "values": {"mean_charges_e": {"Sc": 1.46, "Zr": 1.25, "Zn": -2.08, "N": -2.09}, "mean_basin_volumes_Å3": {"Sc": 11.8, "Zr": 17.3, "Zn": 30.4, "N": 13.5}}, "ground_state": {"method": "r²SCAN", "program": "our DFT code", "energy_above_hull_meV_per_atom": 28, "magnetic_order": "none"}, "run_times": {"this_property": ["Our DFT code, r²SCAN single point with Bader charges (5 atoms, 1,008 k-points): 9 s on 4 vCPUs (AMD EPYC)."]}}